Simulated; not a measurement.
{"title": "Diffusion of Os through WC, by W vacancies", "series": ["Guests in WC, on the W site", "Os in conducting carbides, on a metal's site"], "method": "Plane-wave PAW DFT in our DFT code, in a neutral periodic cell of the ideal crystal, of fixed size, at 0 K, with no zero-point energy or spin–orbit coupling. The learned potential PET-OMat-S 1.0 proposed starting structures, and gives none of the values. r²SCAN relaxed them with quicker settings: a 2×2×2 k-mesh, a smearing of 0.2 eV, coarser grids, larger cores for a host's late metals, and plane waves that fade out around 390 eV. r²SCAN's energies are single points at those structures, on a 6×6×6 mesh (interpolated from a coarser one) with that cutoff at 570 eV and a search for lower electronic and magnetic states, and are extrapolated from a smearing of 0.1 eV to none. PBEsol, RPBE and optB86b-vdW gave single points on the coarse mesh, with spin only where r²SCAN has moments and with those structures stretched to each one's own lattice, and take r²SCAN's correction for the mesh.", "search": "The potential found 19 forms and tried 95 paths between them. r²SCAN then made 22 relaxations, screened the saddles that could matter by single points, and made 11 climbing-image elastic bands, from bent starts. No saddle's vibrations were calculated. The search allows one vacancy, within 5.2 Å of the guest, and at most one host atom on a wrong site, so it leaves out clusters of vacancies. This is diffusion through the perfect lattice, while in a real film grain boundaries are often much faster.", "definitions": "The migration barrier is the highest saddle of the lowest path found on which the guest can travel without end, over the defect's lowest form. The pair has to travel as a whole, so the vacancy must also get round the guest, or leave it and come back. A binding energy is positive where the two attract. The activation energies are the highest saddle over the lone guest on its site, with and without the cost of making the vacancy, and hold at low temperature while few guests are paired. But where a vacancy costs less than the binding energy, most guests on these sites are paired in equilibrium, so the one with equilibrium vacancies counts from the pair, and equals the migration barrier. Clusters aren't allowed for. A guest that prefers another sort of site has to pay that difference too. A removed host atom goes to a reservoir at either of two limits. Each is where the host meets that pure element (body-centred cubic W; diamond) or, if that comes first, where the other element's vacancies cost nothing. Each method has its own limits, which are named as in r²SCAN. These are outer bounds, which ignore antisites, the host's other compounds and any that the guest would form. A relaxation volume is by how much the defect would swell the crystal at a fixed shape (which the bulk modulus also assumes), and directions are on the conventional cell's three axes.", "known_errors": "Against measurements, the main method's activation energies with equilibrium vacancies, taken at a pure element's chemical potential or midway between the two and not at these records' narrower limits, were 51% off on average (2.25 eV, and at worst 101% too high, for Mo in MoSi₂) for 10 cases in TiC, ZrC, NbC, NiAl, MoSi₂, TiSi₂, CoSi₂ and TiN, and 9 were too high. That misses our mark for the values. The other functionals erred alike. The cell's size and the search's limits explain a part. The rest, which wasn't tested, is probably that real samples are off stoichiometry, and diffuse by clusters of defects or along boundaries. So diffusion in a real film may be many decades faster. The barrier wasn't checked apart from the other terms. In tests, a final mesh 1.6 times as dense moved 9 barriers by 0.01 eV on average (0.4% of their size, and 0.03 eV at most), and 21 vacancies' formation energies by 0.03 eV on average (1.4% of their size, and 0.13 eV at most). Cells of twice the size moved 14 barriers by 0.09 eV on average (3.0% of their size, and 0.39 eV at most), and 12 vacancies' formation energies by 0.07 eV on average (2.3% of their size, and 0.29 eV at most). VASP in our DFT code's place moved 7 barriers by 0.01 eV on average (0.3% of their size, and 0.02 eV at most), and 4 vacancies' formation energies by 0.01 eV on average (0.3% of their size, and 0.02 eV at most). The search can miss a lower path or form. Of 53 routes that a test searched again, twice as hard and with other potentials, 4 ended with a saddle or a resting form over 0.1 eV lower, and 2 with one that much higher, by up to 23% of the barrier. Binding energies are less sure in proportion. The denser mesh moved 7 of them by 0.03 eV on average (9% of their size, and 0.06 eV at most), and the larger cells moved 10 by 0.04 eV (10%, and 0.14 eV at most).", "host": {"name": "WC", "structure": "WC type", "space_group": "P-6m2 (187)", "r²SCAN lattice constants, Å": [2.913, 2.913, 2.836], "r²SCAN bulk modulus, GPa": 404, "supercell": "128 sites, at least 11.34 Å from their images", "formation energy, eV per atom": {"r²SCAN": -0.23, "PBEsol": -0.25, "RPBE": -0.2, "optB86b-vdW": -0.25}, "r²SCAN mean Bader charges, e": {"W": 1.49, "C": -1.49}, "r²SCAN chemical potentials, in eV from the pure elements'": {"W-rich": {"W": 0.0, "C": -0.46}, "C-rich": {"W": -0.46, "C": 0.0}}}, "values": {"migration barrier, eV": {"r²SCAN": 4.34, "PBEsol": 4.36, "RPBE": 4.15, "optB86b-vdW": 4.25}, "vacancy's formation energy, eV": {"against pure W": {"r²SCAN": 6.5, "PBEsol": 6.75, "RPBE": 6.06, "optB86b-vdW": 6.54}, "W-rich": {"r²SCAN": 6.5, "PBEsol": 6.75, "RPBE": 6.06, "optB86b-vdW": 6.54}, "C-rich": {"r²SCAN": 6.04, "PBEsol": 6.26, "RPBE": 5.66, "optB86b-vdW": 6.05}}, "activation energy with equilibrium vacancies, eV": {"W-rich": {"r²SCAN": 10.48, "PBEsol": 10.73, "RPBE": 9.85, "optB86b-vdW": 10.41}, "C-rich": {"r²SCAN": 10.02, "PBEsol": 10.24, "RPBE": 9.45, "optB86b-vdW": 9.92}}, "binding energy of the lowest pair, eV": {"r²SCAN": 0.37, "PBEsol": 0.38, "RPBE": 0.36, "optB86b-vdW": 0.39}, "activation energy at a fixed concentration of vacancies, eV": {"r²SCAN": 3.98, "PBEsol": 3.98, "RPBE": 3.79, "optB86b-vdW": 3.87}, "r²SCAN binding energy of a pair 5.05 Å apart, partly with the quicker settings, eV": 0.05, "the path's highest hop that moves the guest": {"in which": "the guest moves 1.37 Å", "its top over the lowest pair, eV": {"r²SCAN": 3.11, "PBEsol": 3.13, "RPBE": 2.83, "optB86b-vdW": 2.99}}, "directions": "That barrier is for travel along [0 0 1] or any equivalent. A vacancy that goes further than 5.2 Å from the guest wasn't tried, and might open more directions at that barrier.", "migration barrier in all three dimensions (an upper bound), eV": {"r²SCAN": 4.77, "PBEsol": 4.84, "RPBE": 4.53, "optB86b-vdW": 4.67}, "agreement": "r²SCAN, PBEsol, RPBE and optB86b-vdW put the migration barrier from 4.15 to 4.36 eV, a spread of 5% of r²SCAN's value."}, "rates": {"about": "Each is log₁₀ of a rate in s⁻¹, as ν exp(−E/kT) with that functional's energy. ν is 3.7 THz, the frequency in a sine-shaped well of the limiting hop's r²SCAN height, length and mass. That leaves out the entropy and the number of equivalent hops, which can add two or more decades, and an error of 0.1 eV is 0.75 decades at 400 °C.", "one pair's passages over the highest saddle": {"100 °C": {"r²SCAN": -46.1, "PBEsol": -46.3, "RPBE": -43.5, "optB86b-vdW": -44.9}, "400 °C": {"r²SCAN": -19.9, "PBEsol": -20.1, "RPBE": -18.5, "optB86b-vdW": -19.3}, "800 °C": {"r²SCAN": -7.8, "PBEsol": -7.9, "RPBE": -6.9, "optB86b-vdW": -7.4}}}, "the lowest form, in r²SCAN": {"form": "The guest is on a site of W, 0.05 Å from its centre. Empty site: W (2.8 Å from the guest).", "guest's nearest atoms' distances, Å": {"C": [2.18, 2.18, 2.18, 2.21, 2.21, 2.21]}, "guest's Bader charge, e": 0.66, "guest's Bader volume, Å³": 13.7, "guest's moment, μB": 0.0, "relaxation volume, Å³": -3.9, "atoms around the guest (x y z from it, Å)": "C 1.51 -0.87 1.30; C -1.52 -0.88 1.30; C 0.00 1.75 1.30; C -1.45 -0.84 -1.44; C 0.00 1.67 -1.44; C 1.45 -0.84 -1.44; W 0.00 0.00 -2.90; W 1.45 2.52 -0.05; W -1.46 -2.51 -0.05; W -2.91 -0.01 -0.05; W -1.44 2.52 -0.05; W 1.46 -2.51 -0.05; W 2.91 -0.01 -0.05"}, "the highest saddle, in r²SCAN": {"on a hop in which": "an atom of W moves 2.85 Å", "that atom's nearest atoms' distances, Å": {"C": [1.94, 1.99, 2.33, 2.46, 2.49], "W": [2.48]}, "guest's nearest atoms' distances, Å": {"C": [2.13, 2.17, 2.18, 2.21, 2.21, 2.23]}, "guest's Bader charge, e": 0.64, "guest's Bader volume, Å³": 13.5, "guest's moment, μB": 0.0, "relaxation volume, Å³": -0.9, "atoms around the guest (x y z from it, Å)": "C 1.43 -0.92 1.29; C -1.50 -0.86 1.31; C -1.43 -0.82 -1.42; C 1.48 -0.83 -1.41; C 0.02 1.69 -1.43; C 0.06 1.76 1.36; W 0.02 0.01 -2.87; W -1.45 -2.50 -0.03; W -2.89 0.01 -0.03; W -1.42 2.53 -0.02; W 2.92 0.00 0.05; W 1.47 -2.53 -0.03; W 1.47 2.57 -0.03; W 1.35 0.28 2.88"}, "path": {"about": "Energies here are r²SCAN's with the quicker settings, over form A, which is the lowest with the final ones. These hops can be repeated without end, and each round advances the guest by 2.84 Å along [0 0 1] on average.", "forms": {"A": {"energy, eV": 0.0, "form": "The guest is on a site of W, 0.05 Å from its centre. Empty site: W (2.8 Å from the guest)."}, "B": {"energy, eV": 2.87, "form": "The guest lies off the sites, 1.42 Å from the nearest. Empty sites: W (1.4 Å from the guest), W (1.4 Å from the guest)."}, "C": {"energy, eV": 0.25, "form": "The guest is on a site of W, 0.02 Å from its centre. Empty site: W (4.1 Å from the guest)."}, "D": {"energy, eV": 0.37, "form": "The guest is on a site of W, 0.01 Å from its centre. Empty site: W (2.9 Å from the guest)."}}, "hops": [{"from": "A", "to": "B", "in which": "the guest moves 1.37 Å", "top, eV": 3.09}, {"from": "B", "to": "A", "in which": "the guest moves 1.37 Å", "top, eV": 3.09}, {"from": "A", "to": "C", "in which": "an atom of W moves 2.85 Å", "top, eV": 4.33}, {"from": "C", "to": "D", "in which": "an atom of W moves 2.65 Å", "top, eV": 4.22}, {"from": "D", "to": "C", "in which": "an atom of W moves 2.65 Å", "top, eV": 4.22}, {"from": "C", "to": "A", "in which": "an atom of W moves 2.85 Å", "top, eV": 4.33}]}, "run_times": ["r²SCAN relaxation of the perfect supercell, in our DFT code (128 atoms): 47 s on 16 vCPUs (AMD EPYC).", "r²SCAN single points at the full cutoff, on the fine mesh with a search for lower electronic states, and on the coarse mesh, in our DFT code, 2 runs (127 to 128 atoms): 753 to 4,001 s each on 16 vCPUs (AMD EPYC, Intel Xeon).", "single points in PBEsol, RPBE, optB86b-vdW, in our DFT code, 2 runs (127 to 128 atoms): 176 to 201 s each on 8 vCPUs (AMD EPYC).", "relaxations of a reference crystal or molecule in each functional, in our DFT code, 8 runs (1 to 8 atoms): 9 to 70 s each on 8 vCPUs (AMD EPYC, Intel Xeon).", "a search for forms and paths with the learned potential PET-OMat-S 1.0, which only proposes structures (127 atoms): 1,472 s on 8 vCPUs (AMD EPYC).", "a stretch of the search for the lowest path, which is many r²SCAN relaxations and elastic bands, in our DFT code (127 atoms): 277 s on one H100.", "r²SCAN single points at the full cutoff, on the fine mesh with a search for lower electronic states, and on the coarse mesh, in our DFT code, 6 runs (127 to 128 atoms): 33 to 59 s each on one H100.", "single points in PBEsol, RPBE, optB86b-vdW, in our DFT code, 2 runs (127 to 128 atoms): 15 to 56 s each on one H100.", "a search for single sites' forms with the learned potential PET-OMat-S 1.0, which only proposes structures, 2 runs (127 to 128 atoms): 60 to 351 s each on 4 vCPUs (AMD EPYC).", "r²SCAN relaxations of one site, in our DFT code, 2 runs (127 to 128 atoms): 47 to 180 s each on 8 vCPUs (AMD EPYC, AMD EPYC 9755)."]}